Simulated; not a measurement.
{"formula": "RhPd14Ag", "space_group": "Amm2", "property": "band gap", "method": {"name": "HSE06, without phonons or spin–orbit coupling", "program": "dft", "known_error": "In our tests HSE06 closed several narrow gaps, of up to 0.3 eV, and an optical one of 0.75 eV. A zero can also be false where the real crystal has a lower symmetry."}, "notes": ["The remaining notes are on the crystal's structure and ground state.", "r²SCAN can give a metal moments that are too large, or that the real one lacks, and can choose the wrong order."], "caution": "The crystal's structure or ground state is in some doubt; see the notes after the results.", "values": {"band_gap_eV": 0.0}, "structure": {"cell": {"a": 9.089, "b": 5.533, "c": 9.59}, "sites": [["Rh", "2a", 0, 0, 0], ["Pd", "2b", 0.5, 0, 0.1674], ["Pd", "2b", 0.5, 0, 0.6681], ["Pd", "4c", 0.247, 0, 0.835], ["Pd", "4c", 0.2523, 0, 0.3337], ["Pd", "4d", 0, 0.2496, 0.2502], ["Pd", "4e", 0.5, 0.2497, 0.9176], ["Pd", "8f", 0.2489, 0.2479, 0.0839], ["Ag", "2a", 0, 0, 0.4996]], "relaxed_in": "r²SCAN", "starting_structure": "a calculated one from the Alexandria database"}, "ground_state": {"method": "r²SCAN", "program": "dft", "energy_above_hull_meV_per_atom": 41, "band_gap_eV": 0.0, "magnetic_order": "ferromagnetic"}, "notes_on_the_results": {"notes": ["Neither spin has a gap at the Fermi level in HSE06.", "The remaining notes are on the crystal's structure and ground state.", "The ground state leaves out spin–orbit coupling, which is strong on Rh, and can change or remove the moments, and with them the order and any gap."]}, "run_times": {"this_property": ["HSE06 single point with band energies (16 atoms, 75 k-points, bands at 13 k-points, spin-polarised): 8.5 min on 16 vCPUs (Intel Xeon).", "HSE06 single point (16 atoms, 75 k-points, spin-polarised): 4.0 min on 16 vCPUs (Intel Xeon).", "Together these used 3.3 vCPU-hours."]}}